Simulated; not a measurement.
{"material": "amorphous SiO₂/largely crystalline HfO₂ with an oxide layer of 75% Mg and 25% Sc", "family": "dipole layers between amorphous silica and largely crystalline hafnia", "design": {"dopant": "Mg", "codopant": "Sc", "share": 25}, "added_cations_1e14_per_cm2": {"Mg": 5.44, "Sc": 1.81}, "method": "Learned potentials made this structure. NEP89 quenched the two films, and PET-MAD relaxed them, and then, with every mass set to 25 u, melted the middle of the stack at 5000 K, held it at 3200 K for 4.5 ps, cooled it to 1400 K in 9 ps and then to 100 K, and relaxed it. r²SCAN at 500 eV (PAW, Γ point, dipole correction) then relaxed it for up to 12 steps, towards 0.12 eV/Å. Atoms tagged 0 stayed where the potentials put them, and those tagged 2 moved as one body. The undoped stacks' and crystalline oxides' values were calculated beforehand in the DFT code, with the same PAW files. A threshold shift is the vacuum step of a blank, which is the same stack with a layer of HfO₂, less this stack's.", "check_against_measurements": "This method missed its check: for six elements, differences between mean shifts were 0.32 V off, where 0.25 was allowed and predicting no change gives 0.44. That supports a large change's direction, and not its size. The other quantities are unchecked. Measured with Sc alone, in other stacks: −0.05 V for a whole film of its oxide, with fixed charge taken out (Adachi et al., ECS Transactions 11(4), 157, 2007).", "limits": "There is no silicon channel, gate metal or fixed charge, and the layer was put at the interface by hand. The potentials have no explicit long-range electrostatics. PET-MAD's energies favour large dipoles more than r²SCAN's do, so it probably exaggerates differences between layers. The slab's free faces can set its gap. The melt's height is fixed by an assumed volume for each oxide, which the added thickness mostly repeats.", "note": "This is one small glass. Its step scatters from glass to glass by 0.6 to 1.2 V, depending on the layer, so only the mean of many is a prediction. A state's shares are as the DFT code divides it among the atoms, and another division would give other shares.", "zero_of_the_shifts": "The blank only adds HfO₂ to HfO₂, which should shift nothing, yet its vacuum step lies 0.26 ± 0.05 V from that of the stack with no layer, for an unknown cause. So the zero of these shifts is unsure by about that much, and those from the blank were mostly more negative than the measured ones.", "threshold_shift_of_all_cells_V": {"mean": -0.385, "standard_error": 0.079, "cells": 128, "mean_from_the_stack_with_no_layer": -0.121}, "r2SCAN": {"vacuum_step_hafnia_less_silica_eV": 0.934, "slab_gap_eV": 2.889, "highest_filled_state_shares": {"O": 0.95, "Si": 0.0, "Hf": 0.04, "Sc": 0.0, "Mg": 0.0}, "lowest_empty_state_shares": {"O": 0.59, "Si": 0.29, "Hf": 0.0, "Sc": 0.0, "Mg": 0.12}, "threshold_shift_V": -2.2, "largest_force_left_eV_per_angstrom": 0.071, "dopants": {"Mg": {"effective_coordination_number": 3.63, "oxygen_bond_angstrom": 1.993, "share_of_its_oxygens_on_Si": 0.75, "share_of_its_oxygens_on_Hf": 0.4}, "Sc": {"effective_coordination_number": 4.34, "oxygen_bond_angstrom": 2.069, "share_of_its_oxygens_on_Si": 0.45, "share_of_its_oxygens_on_Hf": 0.64}}, "Si_O_Si_bridges": 39, "oxygens_on_one_Si": 18, "O_O_bonds": 0}, "structure_from_the_learned_potentials": {"cell_angstrom": [10.5, 10.5, 28.0], "elements": "O O Si O O O O O O Si Si O Si Si Si O O O Si O O O Si O O O Si Si O O Si O O O Si O Si O O Si O O O O O Si O Si O Si Si O O Si Si Si O O O O O Si O O O O Si Si O O O O Hf O O Hf Hf O O Hf O O O Hf O O O O O O O O O Hf O O O Hf Hf O O Hf O Hf O O Hf O Hf O Hf O O O Hf O Hf Hf O O O O O Hf Hf O Hf Hf Hf Hf O O O O O O Hf O O O O Hf O O O O Sc O Mg O Mg O O O O Mg Mg Mg Mg Sc O", "tags": "01111011100000101111101111100001011011100010001001100011011011101101010121122121111122211211222211222111122221212111122222112112111111221122222211111111111111111", "positions_angstrom": [[4.499, 5.243, 7.896], [2.144, 2.787, 9.464], [6.551, 0.95, 10.934], [5.591, 0.903, 12.195], [10.364, 8.637, 13.813], [5.368, 9.921, 7.726], [8.689, 2.067, 14.397], [9.515, 9.178, 11.654], [6.16, 6.937, 9.057], [0.792, 3.009, 8.547], [7.914, 2.068, 6.272], [8.447, 5.785, 8.406], [2.76, 0.124, 5.532], [0.438, 2.083, 5.762], [7.701, 6.651, 9.554], [2.792, 8.955, 5.119], [8.553, 7.012, 12.902], [7.616, 5.79, 10.857], [9.235, 5.736, 13.587], [8.51, 8.117, 9.496], [5.896, 5.857, 15.237], [0.823, 3.657, 5.377], [3.475, 8.334, 10.837], [7.18, 10.004, 10.622], [7.515, 7.457, 16.815], [9.477, 0.371, 9.846], [9.515, 2.9, 13.408], [3.788, 9.513, 7.92], [1.086, 4.467, 7.828], [6.609, 2.054, 5.267], [2.963, 7.455, 5.949], [4.6, 8.696, 11.918], [4.731, 3.863, 5.642], [5.578, 1.244, 9.661], [4.882, 5.984, 9.332], [4.02, 1.155, 5.114], [1.504, 4.723, 13.654], [0.246, 7.723, 17.231], [1.991, 8.283, 11.343], [8.201, 5.135, 6.949], [9.337, 1.757, 5.519], [6.716, 5.608, 6.38], [2.59, 5.118, 14.708], [8.079, 3.522, 6.976], [2.84, 0.066, 7.151], [6.01, 0.874, 8.142], [4.912, 4.753, 10.411], [5.057, 2.26, 5.8], [9.622, 5.495, 6.178], [8.906, 8.568, 13.085], [9.33, 1.87, 10.525], [3.342, 8.028, 7.427], [1.396, 0.926, 5.072], [5.08, 5.308, 6.367], [0.332, 9.79, 14.923], [5.312, 1.96, 13.529], [7.493, 1.018, 7.463], [0.544, 3.324, 14.029], [1.992, 0.736, 11.457], [1.676, 6.366, 5.966], [3.709, 6.94, 9.949], [7.295, 6.076, 15.924], [9.955, 2.918, 9.465], [4.261, 6.503, 5.569], [3.486, 9.613, 9.529], [7.724, 2.098, 10.843], [0.707, 5.04, 6.316], [8.683, 9.49, 10.303], [0.707, 1.94, 7.344], [8.805, 4.302, 12.912], [5.08, 1.998, 7.413], [7.398, 4.976, 17.202], [9.076, 4.69, 21.389], [7.239, 10.127, 17.183], [9.407, 10.026, 15.666], [3.824, 2.103, 22.495], [7.324, 2.104, 22.497], [3.683, 1.876, 13.67], [5.574, 6.052, 22.87], [2.059, 8.935, 17.538], [2.175, 10.221, 19.281], [3.817, 10.158, 17.306], [8.941, 10.178, 19.236], [9.14, 8.995, 17.545], [0.32, 8.826, 21.113], [9.077, 3.248, 22.919], [3.824, 8.826, 21.11], [2.1, 2.261, 19.094], [5.587, 10.21, 19.215], [3.828, 6.104, 20.911], [8.672, 5.721, 15.106], [5.841, 3.364, 13.062], [7.319, 8.824, 21.112], [9.069, 9.938, 21.396], [7.322, 6.106, 20.911], [9.07, 0.804, 22.869], [2.117, 4.931, 19.238], [0.296, 6.362, 18.737], [5.572, 9.942, 21.399], [7.329, 3.576, 21.103], [2.073, 3.245, 22.913], [0.38, 1.148, 18.865], [0.327, 4.917, 17.333], [1.892, 1.896, 12.991], [8.978, 7.467, 19.003], [0.325, 6.106, 20.91], [5.577, 4.692, 21.388], [5.573, 0.807, 22.876], [0.321, 7.349, 22.499], [0.36, 2.464, 17.228], [3.823, 7.35, 22.499], [5.325, 8.704, 15.248], [9.068, 8.494, 22.924], [5.603, 4.965, 19.227], [9.149, 3.576, 17.638], [2.07, 7.439, 19.005], [7.307, 6.332, 18.837], [0.323, 2.102, 22.493], [2.072, 6.05, 22.866], [3.827, 3.574, 21.101], [2.073, 0.803, 22.866], [0.32, 0.855, 20.91], [3.688, 7.579, 17.044], [7.275, 1.02, 18.771], [7.319, 7.35, 22.5], [3.785, 2.491, 17.237], [2.099, 3.665, 17.636], [2.072, 9.937, 21.394], [5.43, 8.949, 17.203], [3.823, 6.344, 18.76], [3.813, 4.984, 17.256], [9.023, 4.908, 19.228], [9.084, 2.216, 19.09], [0.802, 0.453, 13.843], [3.83, 0.855, 20.912], [2.072, 8.493, 22.922], [3.865, 1.066, 18.778], [5.617, 2.224, 19.006], [7.32, 0.856, 20.913], [0.325, 3.575, 21.099], [5.57, 8.497, 22.928], [2.076, 4.689, 21.388], [9.073, 6.052, 22.868], [5.575, 3.25, 22.914], [1.692, 9.291, 15.569], [0.359, 10.154, 17.633], [5.514, 3.599, 17.607], [7.629, 9.393, 13.504], [6.53, 4.508, 11.724], [5.946, 0.972, 14.63], [7.741, 0.838, 15.522], [2.122, 3.995, 12.284], [10.028, 2.132, 11.986], [7.47, 2.364, 17.111], [5.625, 7.484, 18.703], [0.977, 9.589, 12.19], [2.932, 1.01, 9.857], [4.001, 6.16, 15.594], [3.017, 4.25, 10.599], [5.632, 9.508, 13.567], [0.344, 5.831, 13.434]]}, "structure_after_r2SCAN": {"cell_angstrom": [10.5, 10.5, 28.0], "elements": "O O Si O O O O O O Si Si O Si Si Si O O O Si O O O Si O O O Si Si O O Si O O O Si O Si O O Si O O O O O Si O Si O Si Si O O Si Si Si O O O O O Si O O O O Si Si O O O O Hf O O Hf Hf O O Hf O O O Hf O O O O O O O O O Hf O O O Hf Hf O O Hf O Hf O O Hf O Hf O Hf O O O Hf O Hf Hf O O O O O Hf Hf O Hf Hf Hf Hf O O O O O O Hf O O O O Hf O O O O Sc O Mg O Mg O O O O Mg Mg Mg Mg Sc O", "tags": "01111011100000101111101111100001011011100010001001100011011011101101010121122121111122211211222211222111122221212111122222112112111111221122222211111111111111111", "positions_angstrom": [[4.499, 5.243, 7.896], [2.135, 2.762, 9.468], [6.568, 0.917, 10.956], [5.593, 0.885, 12.198], [10.338, 8.569, 13.874], [5.368, 9.921, 7.726], [8.632, 1.934, 14.424], [9.476, 9.041, 11.715], [6.167, 6.899, 9.066], [0.792, 3.009, 8.547], [7.914, 2.068, 6.272], [8.447, 5.785, 8.406], [2.76, 0.124, 5.532], [0.438, 2.083, 5.762], [7.707, 6.641, 9.569], [2.792, 8.955, 5.119], [8.466, 6.942, 13.074], [7.641, 5.799, 10.887], [9.174, 5.652, 13.71], [8.51, 8.105, 9.494], [5.875, 5.712, 15.36], [0.823, 3.657, 5.377], [3.47, 8.337, 10.855], [7.193, 9.966, 10.664], [7.493, 7.285, 16.936], [9.522, 0.309, 9.94], [9.443, 2.83, 13.477], [3.788, 9.513, 7.92], [1.086, 4.467, 7.828], [6.609, 2.054, 5.267], [2.963, 7.455, 5.949], [4.579, 8.712, 11.938], [4.731, 3.863, 5.642], [5.638, 1.234, 9.662], [4.869, 5.975, 9.349], [4.02, 1.155, 5.114], [1.438, 4.642, 13.72], [0.221, 7.514, 17.369], [1.97, 8.287, 11.316], [8.201, 5.135, 6.949], [9.337, 1.757, 5.519], [6.716, 5.608, 6.38], [2.543, 5.009, 14.758], [8.079, 3.522, 6.976], [2.84, 0.066, 7.151], [6.01, 0.874, 8.142], [4.9, 4.752, 10.435], [5.057, 2.26, 5.8], [9.622, 5.495, 6.178], [8.863, 8.499, 13.178], [9.354, 1.824, 10.578], [3.342, 8.028, 7.427], [1.396, 0.926, 5.072], [5.08, 5.308, 6.367], [0.316, 9.663, 15.054], [5.295, 1.919, 13.531], [7.493, 1.018, 7.463], [0.468, 3.254, 14.109], [1.871, 0.692, 11.532], [1.676, 6.366, 5.966], [3.727, 6.971, 9.941], [7.267, 5.9, 16.071], [9.975, 2.859, 9.493], [4.261, 6.503, 5.569], [3.469, 9.616, 9.525], [7.751, 2.052, 10.866], [0.707, 5.04, 6.316], [8.687, 9.437, 10.366], [0.707, 1.94, 7.344], [8.731, 4.237, 12.985], [5.08, 1.998, 7.413], [7.374, 4.794, 17.33], [9.061, 4.467, 21.535], [7.227, 9.953, 17.308], [9.385, 9.882, 15.779], [3.809, 1.88, 22.64], [7.309, 1.881, 22.642], [3.659, 1.822, 13.636], [5.558, 5.829, 23.016], [2.039, 8.728, 17.665], [2.148, 10.002, 19.41], [3.797, 9.956, 17.446], [8.931, 9.968, 19.367], [9.119, 8.795, 17.678], [0.305, 8.604, 21.259], [9.062, 3.025, 23.064], [3.809, 8.603, 21.256], [2.079, 2.041, 19.259], [5.575, 9.988, 19.334], [3.813, 5.881, 21.057], [8.643, 5.557, 15.228], [5.803, 3.333, 13.058], [7.303, 8.602, 21.258], [9.054, 9.716, 21.542], [7.307, 5.883, 21.057], [9.055, 0.581, 23.015], [2.108, 4.724, 19.387], [0.278, 6.158, 18.884], [5.557, 9.719, 21.545], [7.314, 3.353, 21.249], [2.058, 3.022, 23.058], [0.36, 0.923, 19.016], [0.312, 4.708, 17.487], [1.816, 1.812, 13.096], [8.954, 7.273, 19.136], [0.31, 5.884, 21.056], [5.562, 4.469, 21.534], [5.558, 0.584, 23.021], [0.306, 7.126, 22.645], [0.34, 2.252, 17.386], [3.808, 7.127, 22.645], [5.366, 8.67, 15.349], [9.053, 8.271, 23.07], [5.582, 4.755, 19.362], [9.135, 3.366, 17.806], [2.064, 7.229, 19.116], [7.295, 6.129, 19.0], [0.308, 1.88, 22.639], [2.057, 5.827, 23.012], [3.812, 3.351, 21.247], [2.057, 0.58, 23.012], [0.305, 0.632, 21.056], [3.705, 7.384, 17.157], [7.263, 0.81, 18.918], [7.304, 7.127, 22.646], [3.765, 2.278, 17.398], [2.076, 3.44, 17.821], [2.057, 9.714, 21.54], [5.421, 8.759, 17.35], [3.817, 6.134, 18.902], [3.78, 4.772, 17.385], [8.999, 4.708, 19.369], [9.063, 2.008, 19.243], [0.822, 0.349, 13.994], [3.815, 0.632, 21.058], [2.057, 8.27, 23.068], [3.845, 0.848, 18.93], [5.606, 2.008, 19.148], [7.305, 0.633, 21.059], [0.31, 3.352, 21.245], [5.554, 8.274, 23.074], [2.061, 4.466, 21.534], [9.058, 5.829, 23.014], [5.56, 3.027, 23.06], [1.656, 9.092, 15.677], [0.341, 9.953, 17.749], [5.492, 3.391, 17.764], [7.609, 9.377, 13.546], [6.537, 4.533, 11.79], [5.911, 0.942, 14.652], [7.702, 0.728, 15.642], [2.042, 3.918, 12.341], [10.014, 2.093, 12.053], [7.468, 2.168, 17.237], [5.614, 7.274, 18.84], [0.944, 9.489, 12.303], [2.748, 0.926, 9.906], [3.967, 5.93, 15.748], [3.041, 4.146, 10.71], [5.605, 9.477, 13.681], [0.278, 5.751, 13.506]]}, "run_times": ["melt and quench of 2 cells with the learned potential PET-MAD, 64 runs (161 atoms): 1,972 to 5,791 s each on 4 vCPUs (AMD EPYC, Intel Xeon).", "r²SCAN relaxation, 128 runs (161 atoms): 85 to 767 s each on 16 vCPUs (AMD EPYC, Intel Xeon).", "HSE06 single point, 4 runs (161 atoms): 411 to 1,130 s each on 16 vCPUs (AMD EPYC, Intel Xeon)."]}